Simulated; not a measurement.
{"formula": "La8SnBi5", "space_group": "I-4", "property": "surface energy and work function", "of": {"face": "(0 0 1)", "terminations": ["half a plane of Sn, with 2 La at 0.53 Å beneath it as cut", "half a plane of Sn, with 2 La at 0.53 Å beneath it as cut"]}, "method": {"name": "r²SCAN+rVV10 on a slab", "program": "dft", "known_error": "In our r²SCAN tests on four faces of Fe and Ni, work functions were 0.25 to 1.0 eV too low, and Fe's mean surface energy matched measurement; other magnets' are untested."}, "notes": ["The slab was started in the crystal's magnetic order, and no other was tried at the face.", "The surface stress is rough: in our test on one face of a metal, it went from 0.8 to 1.9 N/m with the mesh and the thickness.", "The cut leaves half of one plane on each side, and a face that ends in a whole plane can have very different values.", "The cut breaks 12.4 La–Bi (3.30 to 3.57 Å), 4.1 La–La (3.75 Å) and 4.1 La–Sn (3.22 to 3.52 Å) bonds per nm², for the two new faces together.", "The slab's two sides end in the same planes, but their atoms may lie differently, so its energy and stress are their means, and any pair of numbers has one for each.", "The slab is bare and stoichiometric. A learned potential (PET-OMat) chose its cut and starting positions, from which r²SCAN+rVV10 relaxed it, with its middle held. A reconstruction may have been missed, and no other thickness was tried.", "The values leave out spin–orbit coupling."], "caution": "The crystal's structure or ground state is in some doubt; see the notes after the results.", "values": {"mean_surface_energy_J_per_m2": 0.98, "work_function_eV": [3.1, 3.06], "mean_tensile_surface_stress_averaged_over_directions_N_per_m": 0.3, "outer_atoms_move_out_from_slab_middle_A": [{"Sn": -0.28}, {"Sn": -0.27}]}, "structure": {"cell": {"a": 9.84, "c": 9.865}, "sites": [["La", "8g", 0.0693, 0.178, 0.3015], ["La", "8g", 0.0704, 0.3155, 0.9465], ["Sn", "2a", 0, 0, 0], ["Bi", "2c", 0, 0.5, 0.25], ["Bi", "8g", 0.1234, 0.2509, 0.6237]], "relaxed_in": "r²SCAN+rVV10", "starting_structure": "a calculated one from the Alexandria database", "slab": {"atoms": 84, "thickness_A": 14.8, "surface_cell": {"a": 9.84, "b": 19.68, "gamma": 90.0}}}, "ground_state": {"method": "r²SCAN+rVV10", "program": "dft", "energy_above_hull_meV_per_atom": 11, "magnetic_order": "ferromagnetic"}, "notes_on_the_results": {"notes": ["Another cut of this face gives 0.97 J/m², as the mean of its two sides.", "The remaining notes are on the crystal's structure and ground state.", "DFT often gives a metal weak moments that the real one lacks, so this one's may not be real."]}, "run_times": {"this_property": ["The learned potential PET-OMat, first guess at the structure, which DFT may not use (14 atoms): 9 s on 4 vCPUs (Intel Xeon).", "The learned potential PET-OMat, screening and relaxations of candidate slabs, 4 runs (at most 96 atoms): from 50 s (1 face) to 3.3 min (12 faces) on 16 vCPUs (AMD EPYC), summing to 6.2 min.", "r²SCAN+rVV10 relaxation in a fixed cell, 4 runs (spin-polarised, cell with vacuum): from 6.2 min (42 atoms, 16 k-points, 5 steps) to 19 min (28 atoms, 25 k-points, 6 steps) on 16 vCPUs, summing to 39 min.", "r²SCAN+rVV10 relaxation in a fixed cell, 2 runs (spin-polarised, cell with vacuum): 14 min (56 atoms, 15 k-points, 5 steps) and 23 min (84 atoms, 8 k-points, 4 steps) on 32 vCPUs (Intel Xeon).", "r²SCAN+rVV10 single point, 7 runs (spin-polarised): from 3.8 min (14 atoms, 490 k-points) to 14 min (28 atoms, 49 k-points, cell with vacuum) on 16 vCPUs, summing to 55 min.", "r²SCAN+rVV10 single point, 4 runs (spin-polarised): from 8.9 min (28 atoms, 252 k-points) to 22 min (84 atoms, 18 k-points, cell with vacuum) on 32 vCPUs (Intel Xeon), summing to 65 min.", "Together these used 81 vCPU-hours.", "These runs were for 6 cuts of its faces together."]}}